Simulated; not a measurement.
{"formula": "AgTa3O8", "space_group": "Ibam", "property": "orbital make-up of the electronic states", "method": {"name": "r²SCAN, with Löwdin's projections of the states", "program": "our DFT code", "known_error": "In our tests on 61 crystals, our DFT code and VASP agreed within 0.05 eV on a centre and 1 point on a share nine times in ten, but another choice of orbitals often changes a share by 10 to 60% of itself, and typically moves a centre by 0.1 eV, or by 0.3 for an early metal's d and 0.7 for a metal's p."}, "notes": ["Our DFT code projects the states on free atoms' orbitals, made orthogonal by Löwdin's method, and our own script averages over energy, so counts and shares are approximate.", "A shell's centre is the mean energy of the middle 80% of its filled states, over all its element's atoms, and its marks are the means around their 10% and 90% points. Its count includes its share of the bonds, so a formally empty shell has one too.", "What a shell has below the lowest energy that is counted, as in the 2s bands of N, O and F, is left out, so its count can be short.", "Energies are from the valence-band top, and states are counted down to −12 eV. A shell may have gaps between its marks, so its centre is a mean and needn't be a level. Weight in a distant band can pull a mark far out, and the centre too.", "The shares of the highest filled and the lowest empty state are means over any states that are degenerate with them. Those within 0.3 eV can differ, since a flatter band nearby can outweigh that state.", "The rest of the states lies in shells that aren't named, such as most elements' outer s, or in no orbital, as between the atoms. Most metals' empty p shells aren't projected on, so their neighbours' counts and shares take in part of that weight.", "These states are calculated without spin–orbit coupling, which would split Ta 5d.", "The remaining notes are on the crystal's structure and ground state.", "r²SCAN puts Cu's and Ag's filled d levels too high, so such a compound's gap is typically 0.8 to 1.5 eV too narrow, and can close."], "values": {"filled_shells": {"Ag 4d": {"electrons_per_atom": 9.9, "centre_eV": -1.23, "lower_mark_eV": -2.9, "upper_mark_eV": -0.3}, "Ta 5d": {"electrons_per_atom": 2.3, "centre_eV": -4.67, "lower_mark_eV": -6.6, "upper_mark_eV": -2.2}, "O 2p": {"electrons_per_atom": 4.9, "centre_eV": -3.39, "lower_mark_eV": -6.1, "upper_mark_eV": -1.2}}, "shares_within_0.3_eV_of_the_valence_band_top_percent": {"Ag 4d": 59, "O 2p": 36, "Ta 5d": 3, "the rest": 2}, "shares_within_0.3_eV_of_the_conduction_band_bottom_percent": {"Ta 5d": 92, "O 2p": 7, "the rest": 1}, "shares_of_the_highest_filled_state_percent": {"Ag 4d": 60, "O 2p": 37, "the rest": 2}, "shares_of_the_lowest_empty_state_percent": {"Ta 5d": 97, "O 2p": 3}}, "structure": {"cell": {"a": 7.283, "b": 10.523, "c": 6.956}, "sites": [["Ag", "4a", 0, 0, 0.25], ["Ta", "4b", 0.5, 0, 0.25], ["Ta", "8j", 0.2412, 0.2672, 0], ["O", "8j", 0.0066, 0.8242, 0], ["O", "8j", 0.1199, 0.4342, 0], ["O", "16k", 0.1891, 0.3545, 0.2961]], "relaxed_in": "r²SCAN", "starting_structure": "a calculated one from the Materials Project"}, "ground_state": {"method": "r²SCAN", "program": "our DFT code", "energy_above_hull_meV_per_atom": 10, "magnetic_order": "none"}, "run_times": {"this_property": ["Our DFT code, r²SCAN single point with density of states (24 atoms, 5×5×5 k-mesh, 11×11×11 k-mesh for the density of states): 46 s on 16 vCPUs (AMD EPYC)."]}}